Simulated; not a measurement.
{"formula": "Ba2ScPuO6", "space_group": "Fm-3m", "property": "relaxed structure and formation energy", "method": {"name": "r²SCAN+U (U = 1 eV on Pu)", "program": "dft", "known_error": "On 18 oxides and halides of Np and Pu in our tests, each left out of the fit of its elements' energies, it missed measured formation enthalpies by 0.04 eV per atom on average, but, partly against estimated enthalpies, it put some halides 0.05 to 0.27 too low."}, "notes": ["A learned potential took the relaxation's first steps, and DFT finished it. No distortion of lower symmetry was looked for, except any that an order of spins or orbitals brings, so the crystal may be unstable against one.", "The values with spin–orbit coupling rest on a further run, with no atom moved and the spins started along c. All the others leave it out.", "The hull is built from a list of measured and predicted phases of these elements, in the same method. Most of those were relaxed by a learned potential and then loosely by DFT, which in a few left the potential's cell as it was.", "The energies of the metals with a U, and of O₂, F₂ and Cl₂, each have a shift that is fitted to measured formation enthalpies.", "The density takes Pu's mass number as 244.", "The formation energy is relative to bcc Ba, hcp Sc (ferromagnetic in r²SCAN, unlike the real metal; the moments lower that metal by about 40 meV per Sc atom), Pu's fitted energy and O₂'s fitted energy.", "Our list of phases has no other structure of this formula, so none was compared.", "The moments on plutonium are the spins alone, without the orbital moment, which opposes the spin and is usually as large or larger. The real moments on plutonium, and their order, may be quite different, or they may vanish.", "Plutonium has no stable isotope, so this crystal is radioactive.", "Its gap is called direct or indirect in the zone of the magnetic cell, which is twice as large as the crystal's primitive cell and folds its bands.", "The formation energy isn't corrected for spin–orbit coupling.", "In our tests on NpO₂ and PuO₂, the gap in r²SCAN+U was 0.9 to 1.4 eV too narrow (against the measured gaps in McCleskey et al., J. Appl. Phys. 113, 013515, 2013).", "r²SCAN+U can choose the wrong magnetic order, or give one to a crystal that really has none."], "caution": "Some of these results are doubtful; see the notes after them.", "values": {"formation_energy_eV_per_atom": -3.418, "energy_above_hull_meV_per_atom": 0, "band_gap_eV": 1.87, "gap_is_direct": true, "least_direct_gap_eV": 1.87, "density_g_per_cm3": 7.2, "volume_Å3_per_atom": 15.22, "magnetic_order": "antiferromagnetic", "kind_of_order_is_decided_in_this_method": true, "net_moment_μB_per_formula_unit": 0.0, "band_gap_with_spin_orbit_eV": 1.9, "dimensions_of_bonding": 3, "is_polar": false, "nearest_neighbours_Å": {"Sc–O": 2.11, "Pu–O": 2.13, "Ba–O": 3.0}, "neighbours": {"Ba": "12 O at 3.00 Å [BaO₁₂ cuboctahedron]", "Sc": "6 O at 2.11 Å [ScO₆ octahedron]", "Pu": "6 O at 2.13 Å [PuO₆ octahedron]", "O": "1 Sc at 2.11 Å, 1 Pu at 2.13 Å and 4 Ba at 3.00 Å"}, "shortest_distances_of_other_pairs_Å": {"Ba–Sc": 3.67, "Ba–Pu": 3.67}, "lowest_mixture_of_other_formulas": [{"formula": "Ba3Sc2PuO9", "space_group": "P-3m1", "share_of_atoms": 0.75, "formation_energy_eV_per_atom": -3.388, "structure_is_from": "Alexandria"}, {"formula": "BaPuO3", "space_group": "Pnma", "share_of_atoms": 0.25, "formation_energy_eV_per_atom": -3.381, "structure_is_from": "the Materials Project"}], "energy_above_that_mixture_meV_per_atom": -32}, "structure": {"cell": {"a": 8.475}, "sites": [["Ba", "8c", 0.25, 0.25, 0.25], ["Sc", "4a", 0, 0, 0], ["Pu", "4b", 0.5, 0.5, 0.5], ["O", "24e", 0.2485, 0, 0]], "relaxed_in": "r²SCAN+U (U = 1 eV on Pu)", "before_relaxation": {"source": "a calculated one from the Alexandria database", "space_group": "Fm-3m", "cell": {"a": 8.534}, "sites": [["Ba", "8c", 0.25, 0.25, 0.25], ["Sc", "4a", 0, 0, 0], ["Pu", "4b", 0.5, 0.5, 0.5], ["O", "24e", 0.2493, 0, 0]]}}, "notes_on_the_results": {"notes": ["Through its 12 O, Ba shares faces with 6 Ba, 4 Sc and 4 Pu, and corners with 12 Ba. Through its 6 O, Sc shares faces with 8 Ba, and corners with 6 Pu. Through its 6 O, Pu shares faces with 8 Ba, and corners with 6 Sc.", "The relaxed crystal is itself among the listed phases, one built by analogy with a form of Ba₂ScUO₆.", "Occupations of the f shells' natural orbitals, out of 1 for each spin, with U = 1 eV on Pu: Pu, majority 0.99 × 3, 0.31 × 3, 0.00 and minority 0.21 × 3, 0.08 × 3, 0.00. These 5f orbitals are found without spin–orbit coupling, which would mix them, so the real states are combinations of them.", "The electrons with a U may settle in several states, and this is the lowest that a search found in this cell."]}, "run_times": {"relaxation_and_ground_state": ["The learned potential PET-OMat, first guess at the structure, which DFT may not use (10 atoms): 10 s on 4 vCPUs (AMD EPYC).", "r²SCAN+U single point, 12 runs: from 13 s (10 atoms, 4×4×4 k-mesh, spin-polarised) to 51 s (20 atoms, 32 k-points, spin-polarised, light settings) on 4 vCPUs (Intel Xeon), summing to 5.6 min.", "r²SCAN+U single point (20 atoms, 256 k-points, spin-polarised): 40 s on 16 vCPUs (Intel Xeon).", "r²SCAN+U search for the lowest filling of the orbitals, 2 runs (16 k-points, spin-polarised, light settings): 22 s (20 atoms) and 70 s (10 atoms) on 4 vCPUs (Intel Xeon).", "r²SCAN+U relaxation (10 atoms, 4×4×4 k-mesh, spin-polarised, 4 steps): 40 s on 4 vCPUs (Intel Xeon).", "r²SCAN+U single point with band energies, 2 runs (20 atoms, 256 k-points, spin-polarised): 65 s (bands at 22 k-points) and 66 s (bands at 39 k-points) on 16 vCPUs (Intel Xeon).", "r²SCAN+U single point with band energies (20 atoms, 25 k-points, bands at 8 k-points, spin-polarised): 50 s on 4 vCPUs (Intel Xeon).", "r²SCAN+U+SOC single point with band energies (20 atoms, 25 k-points, bands at 8 k-points): 2.2 min on 16 vCPUs (Intel Xeon).", "Together these used 1.9 vCPU-hours."]}}